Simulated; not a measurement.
{"formula": "RbNaAsH", "space_group": "P3m1", "property": "band gap", "method": {"name": "HSE06, without phonons or spin–orbit coupling, but for the values that name the coupling", "program": "dft", "known_error": "In our tests on 150 semiconductors to which it gave 1 to 4 eV, HSE06 missed the measured gap by 0.3 eV on average, and was up to about 1 eV too narrow in ionic ones."}, "notes": ["In our tests on 16 gaps under 4 eV, HSE06 with the coupling was 0.2 eV narrower than measured on average, and it can be 1 eV narrower in an ionic crystal."], "values": {"band_gap_eV": 1.52, "gap_type": "indirect", "valence_top_at": "A", "conduction_bottom_at": "Γ", "least_direct_gap_eV": 1.82, "least_direct_gap_at": "Γ", "band_gap_with_spin_orbit_eV": 1.45}, "structure": {"cell": {"a": 5.13, "c": 4.547}, "sites": [["Rb", "1a", 0, 0, 0], ["Na", "1b", "1/3", "2/3", 0.4948], ["As", "1c", "2/3", "1/3", 0.4956], ["H", "1c", "2/3", "1/3", 0.8349]], "relaxed_in": "r²SCAN+rVV10", "starting_structure": "a calculated one from the Alexandria database"}, "ground_state": {"method": "r²SCAN+rVV10", "program": "dft", "energy_above_hull_meV_per_atom": 2, "band_gap_eV": 1.19, "magnetic_order": "none"}, "notes_on_the_results": {"notes": ["The gap with spin–orbit coupling is HSE06's, less the 0.07 eV that the coupling takes from the gap in r²SCAN on this structure."]}, "run_times": {"this_property": ["HSE06 single point with band energies (4 atoms, 162 k-points, bands at 2 k-points): 9 s on 16 vCPUs (AMD EPYC).", "r²SCAN single point, 2 runs (4 atoms): 5 s (5×5×5 k-mesh) and 14 s (486 k-points) on 4 vCPUs (Intel Xeon).", "r²SCAN single point with band energies, 3 runs (4 atoms, 5×5×5 k-mesh): from 7 s (bands at 9 k-points) to 14 s (bands at 93 k-points) on 4 vCPUs, summing to 30 s.", "r²SCAN+SOC single point with band energies (4 atoms, 5×5×5 k-mesh, with a search for the band edges over many further k-points): 4 s on 16 vCPUs (AMD EPYC).", "Together these used 6.7 vCPU-minutes.", "Of these, the runs added for a study of the band edges with spin–orbit coupling (methods run: r²SCAN, r²SCAN+SOC) used 4.3 vCPU-minutes.", "A calculation may also rest on runs that weren't added for it."]}}